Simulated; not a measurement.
{"material": "amorphous SiO₂/largely crystalline HfO₂ with an oxide layer of 75% Cs and 25% Mg", "family": "dipole layers between amorphous silica and largely crystalline hafnia", "design": {"dopant": "Cs", "codopant": "Mg", "share": 25}, "added_cations_1e14_per_cm2": {"Cs": 5.44, "Mg": 1.81}, "method": "Learned potentials made this structure. NEP89 quenched the two films, and PET-MAD relaxed them, and then, with every mass set to 25 u, melted the middle of the stack at 5000 K, held it at 3200 K for 4.5 ps, cooled it to 1400 K in 9 ps and then to 100 K, and relaxed it. r²SCAN at 500 eV (PAW, Γ point, dipole correction) then relaxed it for up to 12 steps, towards 0.12 eV/Å. Atoms tagged 0 stayed where the potentials put them, and those tagged 2 moved as one body. The undoped stacks' and crystalline oxides' values were calculated beforehand in the DFT code, with the same PAW files. A threshold shift is the vacuum step of a blank, which is the same stack with a layer of HfO₂, less this stack's.", "check_against_measurements": "This method missed its check: for six elements, differences between mean shifts were 0.32 V off, where 0.25 was allowed and predicting no change gives 0.44. That supports a large change's direction, and not its size. The other quantities are unchecked. No measured shift was compared for Cs.", "limits": "There is no silicon channel, gate metal or fixed charge, and the layer was put at the interface by hand. The potentials have no explicit long-range electrostatics. PET-MAD's energies favour large dipoles more than r²SCAN's do, so it probably exaggerates differences between layers. The slab's free faces can set its gap. The melt's height is fixed by an assumed volume for each oxide, which the added thickness mostly repeats.", "note": "This is one small glass. Its step scatters from glass to glass by 0.6 to 1.2 V, depending on the layer, so only the mean of many is a prediction. A state's shares are as the DFT code divides it among the atoms, and another division would give other shares.", "zero_of_the_shifts": "The blank only adds HfO₂ to HfO₂, which should shift nothing, yet its vacuum step lies 0.26 ± 0.05 V from that of the stack with no layer, for an unknown cause. So the zero of these shifts is unsure by about that much, and those from the blank were mostly more negative than the measured ones.", "threshold_shift_of_all_cells_V": {"mean": -1.752, "standard_error": 0.116, "cells": 122, "mean_from_the_stack_with_no_layer": -1.481}, "r2SCAN": {"vacuum_step_hafnia_less_silica_eV": 0.202, "slab_gap_eV": 3.795, "highest_filled_state_shares": {"Si": 0.0, "O": 0.95, "Hf": 0.05, "Mg": 0.0, "Cs": 0.0}, "lowest_empty_state_shares": {"Si": 0.1, "O": 0.54, "Hf": 0.07, "Mg": 0.01, "Cs": 0.28}, "threshold_shift_V": -2.224, "largest_force_left_eV_per_angstrom": 0.085, "dopants": {"Cs": {"effective_coordination_number": 5.73, "oxygen_bond_angstrom": 3.144, "share_of_its_oxygens_on_Si": 0.74, "share_of_its_oxygens_on_Hf": 0.29}, "Mg": {"effective_coordination_number": 4.42, "oxygen_bond_angstrom": 2.018, "share_of_its_oxygens_on_Si": 0.44, "share_of_its_oxygens_on_Hf": 0.56}}, "Si_O_Si_bridges": 44, "oxygens_on_one_Si": 8, "O_O_bonds": 0}, "structure_from_the_learned_potentials": {"cell_angstrom": [10.5, 10.5, 30.0], "elements": "Si O O Si O O Si O O O O O O O O O O O Si Si O Si O O O O Si Si O O Si O O Si Si O Si O Si Si O O O O Si Si O O O O O O O Si Si O O O Si Si Si O O Si O O O Si O O O Si O Hf Hf O Hf O O O Hf O O Hf O O O O O O Hf Hf Hf O O O O Hf O Hf Hf O O Hf Hf O O Hf O Hf Hf O Hf O Hf O Hf O O O O O Hf O O Hf O O O Hf O O O O O O O O O O O Hf O Hf O O O O Mg O Cs Cs Cs Mg Cs Cs Cs", "tags": "1101100101110010011011110110010001000101000001111001001000110110100010101112221221122122211212112222111212211222211211112211221211212112212211121111111111111", "positions_angstrom": [[5.012, 9.151, 11.021], [3.409, 6.682, 9.833], [6.627, 9.704, 5.459], [10.357, 1.194, 10.752], [9.733, 5.943, 11.492], [6.718, 4.893, 7.653], [4.509, 2.993, 8.366], [5.862, 2.962, 9.259], [7.6, 8.615, 7.75], [7.88, 0.18, 12.554], [4.124, 5.309, 12.122], [6.407, 8.825, 10.232], [5.556, 5.339, 5.315], [1.045, 4.351, 5.976], [4.036, 9.844, 9.942], [8.348, 3.036, 8.316], [1.243, 9.675, 5.59], [7.669, 4.498, 10.314], [0.811, 5.421, 11.898], [0.204, 8.68, 6.366], [4.235, 7.961, 11.792], [6.517, 9.995, 13.221], [10.433, 1.161, 12.335], [0.913, 10.378, 10.314], [4.457, 6.346, 7.435], [8.352, 2.702, 13.838], [3.428, 6.547, 11.469], [7.862, 9.688, 6.535], [9.864, 2.401, 6.279], [1.425, 4.695, 10.544], [4.021, 10.445, 8.475], [7.293, 3.114, 5.868], [2.915, 6.08, 5.342], [0.384, 3.941, 9.553], [3.371, 5.82, 8.498], [4.822, 3.277, 6.786], [7.117, 3.914, 8.896], [9.457, 0.72, 9.398], [1.555, 5.878, 6.232], [8.824, 5.657, 10.161], [3.652, 4.265, 8.915], [3.831, 10.454, 5.355], [1.917, 5.953, 7.813], [3.85, 1.557, 8.565], [6.113, 4.17, 6.314], [8.053, 1.151, 13.897], [7.833, 6.79, 9.636], [0.689, 4.455, 13.145], [5.267, 10.273, 12.173], [1.891, 1.73, 6.208], [5.171, 9.845, 7.494], [9.075, 0.345, 14.882], [8.015, 0.734, 7.024], [0.844, 2.901, 6.712], [10.479, 0.637, 15.687], [9.223, 9.119, 5.858], [2.683, 10.059, 7.64], [0.941, 3.118, 8.326], [10.274, 9.784, 9.275], [7.701, 8.362, 9.364], [2.395, 0.167, 6.153], [1.837, 6.703, 12.04], [10.046, 0.328, 17.251], [8.362, 2.306, 6.845], [10.291, 2.818, 10.536], [4.749, 7.971, 5.436], [0.517, 7.113, 5.974], [4.431, 6.442, 5.821], [9.145, 8.826, 9.972], [0.293, 8.938, 7.973], [9.866, 5.11, 9.052], [5.069, 9.499, 5.894], [5.308, 2.477, 18.925], [6.484, 2.077, 20.418], [9.299, 0.652, 19.134], [3.704, 9.167, 22.865], [4.821, 7.419, 23.154], [6.186, 0.416, 24.626], [2.561, 7.694, 17.313], [3.702, 5.672, 22.866], [4.819, 0.418, 23.151], [10.443, 5.441, 19.062], [1.97, 9.797, 18.779], [7.484, 9.161, 24.255], [3.704, 2.17, 22.864], [2.784, 2.173, 19.116], [8.954, 5.665, 22.866], [6.23, 2.162, 22.668], [8.628, 0.412, 24.677], [7.558, 3.874, 20.842], [9.247, 7.132, 19.131], [2.236, 9.166, 24.259], [1.28, 5.622, 20.569], [3.38, 3.92, 24.678], [0.545, 2.048, 15.226], [5.09, 3.99, 21.041], [8.628, 3.91, 24.676], [4.818, 3.92, 23.152], [8.633, 7.414, 24.683], [7.481, 2.161, 24.252], [0.875, 8.897, 17.349], [8.003, 2.267, 18.87], [0.997, 9.832, 15.533], [2.233, 2.168, 24.254], [3.667, 7.283, 18.959], [0.937, 3.918, 24.628], [8.955, 9.161, 22.865], [1.125, 9.276, 20.572], [10.027, 9.13, 19.172], [10.072, 7.413, 23.157], [10.068, 3.913, 23.152], [0.984, 9.156, 22.675], [7.484, 5.662, 24.255], [9.99, 7.462, 17.284], [6.118, 9.144, 20.514], [3.385, 7.42, 24.685], [1.376, 2.128, 20.606], [7.498, 0.134, 20.039], [4.746, 9.083, 19.03], [5.123, 0.476, 20.985], [6.232, 9.16, 22.671], [6.192, 7.414, 24.628], [3.834, 3.853, 19.495], [2.39, 3.906, 20.97], [6.187, 3.916, 24.626], [2.233, 5.668, 24.258], [10.261, 0.488, 20.957], [0.98, 2.162, 22.67], [5.087, 5.677, 18.92], [9.09, 3.887, 19.549], [6.231, 5.663, 22.67], [10.304, 7.28, 20.956], [0.981, 5.662, 22.672], [10.357, 3.945, 21.106], [10.488, 2.335, 19.112], [3.379, 0.419, 24.676], [8.953, 2.161, 22.862], [2.312, 0.362, 21.02], [0.942, 7.413, 24.633], [0.938, 0.418, 24.627], [7.472, 7.645, 20.092], [6.433, 5.71, 20.437], [5.077, 7.33, 21.012], [10.069, 0.412, 23.153], [2.61, 5.414, 18.955], [7.93, 5.487, 18.913], [6.587, 8.508, 13.686], [2.296, 7.519, 20.413], [3.621, 0.355, 19.485], [6.482, 0.728, 14.388], [6.561, 3.069, 16.457], [6.766, 5.65, 13.1], [1.158, 4.811, 16.386], [10.323, 2.744, 13.524], [3.375, 2.514, 12.028], [10.068, 8.693, 13.016], [3.755, 8.71, 14.779]]}, "structure_after_r2SCAN": {"cell_angstrom": [10.5, 10.5, 30.0], "elements": "Si O O Si O O Si O O O O O O O O O O O Si Si O Si O O O O Si Si O O Si O O Si Si O Si O Si Si O O O O Si Si O O O O O O O Si Si O O O Si Si Si O O Si O O O Si O O O Si O Hf Hf O Hf O O O Hf O O Hf O O O O O O Hf Hf Hf O O O O Hf O Hf Hf O O Hf Hf O O Hf O Hf Hf O Hf O Hf O Hf O O O O O Hf O O Hf O O O Hf O O O O O O O O O O O Hf O Hf O O O O Mg O Cs Cs Cs Mg Cs Cs Cs", "tags": "1101100101110010011011110110010001000101000001111001001000110110100010101112221221122122211212112222111212211222211211112211221211212112212211121111111111111", "positions_angstrom": [[5.071, 9.189, 11.033], [3.441, 6.711, 9.812], [6.627, 9.704, 5.459], [10.423, 1.177, 10.782], [9.757, 5.978, 11.466], [6.718, 4.893, 7.653], [4.509, 2.993, 8.366], [5.864, 2.958, 9.25], [7.6, 8.615, 7.75], [8.021, 0.208, 12.584], [4.139, 5.348, 12.085], [6.45, 8.823, 10.232], [5.556, 5.339, 5.315], [1.045, 4.351, 5.976], [4.083, 9.867, 9.946], [8.348, 3.036, 8.316], [1.243, 9.675, 5.59], [7.669, 4.492, 10.318], [0.847, 5.481, 11.866], [0.204, 8.68, 6.366], [4.293, 8.0, 11.787], [6.618, 10.076, 13.217], [10.576, 1.181, 12.362], [0.956, 10.348, 10.314], [4.457, 6.346, 7.435], [8.47, 2.77, 13.785], [3.46, 6.609, 11.456], [7.862, 9.688, 6.535], [9.864, 2.401, 6.279], [1.428, 4.718, 10.518], [4.021, 10.445, 8.475], [7.293, 3.114, 5.868], [2.915, 6.08, 5.342], [0.385, 3.934, 9.561], [3.371, 5.82, 8.498], [4.822, 3.277, 6.786], [7.117, 3.914, 8.896], [9.472, 0.693, 9.459], [1.555, 5.878, 6.232], [8.828, 5.65, 10.162], [3.652, 4.265, 8.915], [3.831, 10.454, 5.355], [1.917, 5.953, 7.813], [3.85, 1.557, 8.565], [6.113, 4.17, 6.314], [8.176, 1.222, 13.907], [7.838, 6.766, 9.596], [0.757, 4.546, 13.131], [5.398, 10.342, 12.129], [1.891, 1.73, 6.208], [5.171, 9.845, 7.494], [9.209, 0.466, 14.924], [8.015, 0.734, 7.024], [0.844, 2.901, 6.712], [10.596, 0.814, 15.758], [9.223, 9.119, 5.858], [2.683, 10.059, 7.64], [0.941, 3.118, 8.326], [10.293, 9.759, 9.307], [7.724, 8.345, 9.36], [2.395, 0.167, 6.153], [1.862, 6.768, 11.969], [10.154, 0.548, 17.316], [8.362, 2.306, 6.845], [10.325, 2.797, 10.54], [4.749, 7.971, 5.436], [0.517, 7.113, 5.974], [4.431, 6.442, 5.821], [9.173, 8.78, 9.973], [0.293, 8.938, 7.973], [9.854, 5.086, 9.047], [5.069, 9.499, 5.894], [5.565, 2.773, 18.964], [6.687, 2.323, 20.489], [9.507, 0.864, 19.229], [3.913, 9.393, 22.954], [5.03, 7.644, 23.243], [6.395, 0.641, 24.715], [2.766, 7.919, 17.438], [3.911, 5.898, 22.954], [5.028, 0.643, 23.24], [10.652, 5.662, 19.144], [2.17, 10.05, 18.862], [7.694, 9.387, 24.344], [3.913, 2.395, 22.952], [3.025, 2.373, 19.233], [9.163, 5.89, 22.955], [6.439, 2.387, 22.757], [8.838, 0.637, 24.765], [7.781, 4.109, 20.939], [9.455, 7.353, 19.216], [2.445, 9.391, 24.347], [1.484, 5.839, 20.666], [3.589, 4.145, 24.767], [0.628, 2.235, 15.28], [5.311, 4.202, 21.118], [8.838, 4.136, 24.764], [5.027, 4.146, 23.24], [8.842, 7.639, 24.771], [7.69, 2.386, 24.341], [1.08, 9.107, 17.439], [8.223, 2.49, 18.981], [1.164, 10.052, 15.628], [2.442, 2.393, 24.342], [3.88, 7.482, 19.098], [1.146, 4.144, 24.716], [9.164, 9.387, 22.954], [1.33, 9.499, 20.67], [10.258, 9.34, 19.241], [10.282, 7.639, 23.246], [10.278, 4.138, 23.241], [1.193, 9.382, 22.763], [7.693, 5.888, 24.344], [10.193, 7.672, 17.351], [6.332, 9.375, 20.6], [3.594, 7.646, 24.773], [1.592, 2.343, 20.704], [7.702, 0.345, 20.106], [4.968, 9.306, 19.079], [5.332, 0.71, 21.05], [6.441, 9.385, 22.759], [6.401, 7.639, 24.717], [4.044, 4.074, 19.585], [2.608, 4.126, 21.055], [6.396, 4.142, 24.715], [2.442, 5.894, 24.346], [10.472, 0.699, 21.044], [1.189, 2.387, 22.759], [5.309, 5.908, 19.005], [9.309, 4.108, 19.655], [6.44, 5.889, 22.758], [10.505, 7.499, 21.036], [1.19, 5.887, 22.761], [10.581, 4.172, 21.193], [10.705, 2.545, 19.207], [3.588, 0.645, 24.765], [9.162, 2.386, 22.951], [2.519, 0.569, 21.137], [1.151, 7.638, 24.722], [1.147, 0.643, 24.716], [7.676, 7.871, 20.171], [6.65, 5.936, 20.526], [5.274, 7.56, 21.077], [10.278, 0.638, 23.241], [2.821, 5.642, 19.052], [8.136, 5.704, 19.0], [6.63, 8.615, 13.761], [2.5, 7.743, 20.524], [3.81, 0.552, 19.621], [6.594, 0.823, 14.37], [6.97, 3.505, 16.592], [6.724, 5.85, 13.122], [1.347, 5.126, 16.429], [10.438, 2.827, 13.532], [3.502, 2.571, 11.96], [10.281, 8.758, 13.176], [4.569, 9.742, 15.956]]}, "run_times": ["melt and quench of 2 cells with the learned potential PET-MAD, 64 runs (157 atoms): 2,923 to 5,324 s each on 4 vCPUs (AMD EPYC, Intel Xeon).", "r²SCAN relaxation, 126 runs (157 atoms): 111 to 1,093 s each on 16 vCPUs (AMD EPYC, Intel Xeon).", "HSE06 single point, 4 runs (157 atoms): 379 to 848 s each on 16 vCPUs (AMD EPYC, Intel Xeon)."]}